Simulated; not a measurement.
{"formula": "PuMo2Si2C", "space_group": "P4/mmm", "property": "optical response and colour of a metal", "method": {"name": "r²SCAN", "program": "dft", "known_error": "In our tests on 21 metals, its reflectance near 633 nm missed the measured one by 4 percentage points in the median, but by 19 to 28 in copper, TiN and AuAl₂, and in an earlier test by 38 in VN."}, "notes": ["The spectrum is that of independent particles, without local fields or spin–orbit coupling. The free electrons' damping isn't calculated, but taken as 0.1 eV. The transitions between bands are smeared by 0.1 eV, and their lifetimes, which would smooth peaks and dips, are left out.", "A reflectance is a flat surface's at normal incidence, and the colour is that of its mirror reflection in daylight. They and ε are means over polarisations. The film is free-standing and has that mean ε, and the sunlight is AM1.5G. The sphere is far smaller than the wavelength, and a value for a range is a mean over photon energy.", "These are the figures of the magnetic order that is given, and can change much with that order. The plasma energy and colour can be far off if the moments are false. Correlation, which makes the electrons of a narrow f band heavier, is left out, so the real plasma energies are probably lower. r²SCAN misplaces the f levels of Pu, so the transitions from or to them are unreliable.", "The lowest plasmon is taken as the first energy at which ε₁ rises through zero with an ε₂ under 2, or under 5 if that zero is sharp. The strongest peak of energy loss can lie far higher. Over 8 eV ε₁ often grazes zero, so the plasmon can be many eV wide, and another zero could have counted. Its energy hasn't been tested against measurement.", "The remaining notes are on the crystal's structure and ground state.", "A partly filled 5f shell has several states in r²SCAN, and a calculation can end in one that is up to 0.1 eV per atom above the lowest, with another gap and another ranking of the magnetic orders. In our tests, r²SCAN's volumes for metals with moments on plutonium ran from 6% too small to 10% too large.", "The ground state's moments on plutonium are the spins alone, without the orbital moments that spin–orbit coupling brings. The real moments on plutonium, and their order, may be quite different, and in many such metals they vanish.", "DFT can miss strong correlation in the 5f bands of plutonium, so the real states at the Fermi level may be quite different.", "r²SCAN can give a metal moments that are too large, or that the real one lacks, and can choose the wrong order."], "values": {"unscreened_plasma_energy_of_free_electrons_eV": 2.51, "least_unscreened_plasma_energy_over_polarisations_eV": 2.26, "polarisation_of_plasmon_and_onset": "along c", "lowest_plasmon_eV": 17.68, "interband_onset_eV": null, "reflectance_percent": {"450 nm": 49, "550 nm": 50, "633 nm": 52, "650 nm": 52}, "permittivity_at_633_nm": {"ε1": 6.2, "ε2": 22}, "interband_ε2": {"0.5 eV": 30, "0.75 eV": 50, "1 eV": 41, "1.25 eV": 31, "1.5 eV": 25, "2 eV": 22, "3 eV": 15, "5 eV": 8.8}, "colour_CIELAB": {"L*": 77, "a*": -1, "b*": 2, "C*": 2}, "sunlight_absorbed_by_an_opaque_piece_percent": 45, "daylight_through_a_10_nm_film_percent": 21, "width_of_hyperbolic_range_eV": 0.0, "absorption_of_a_small_sphere_in_water_um2_per_um3": {"400 to 700 nm": 13, "700 to 1350 nm": 4.6}, "mean_interband_ε2_from_800_to_2500_nm": 37}, "structure": {"cell": {"a": 4.197, "c": 5.326}, "sites": [["Pu", "1a", 0, 0, 0], ["Mo", "2e", 0, 0.5, 0.5], ["Si", "2h", 0.5, 0.5, 0.2209], ["C", "1b", 0, 0, 0.5]], "relaxed_in": "r²SCAN", "starting_structure": "a calculated one, made by putting other elements into a structure from the Materials Project or the Crystallography Open Database and relaxing it with the learned potential PET-OMat"}, "ground_state": {"method": "r²SCAN", "program": "dft", "energy_above_hull_meV_per_atom": 0, "magnetic_order": "antiferromagnetic"}, "notes_on_the_results": {"notes": ["The free electrons' plasma energy is 2.51 eV (2.3 across c and 3.0 along c). The plasmon is given for light polarised along c, where the crystal conducts best. That polarisation's ε₁ first rises through zero at 0.50 eV, but with an ε₂ of 37 that is too damped to count as a plasmon. The lowest zero that is sharp, or has little loss, is the plasmon at 17.68 eV.", "Up to 8 eV, the mean ε₂ of the transitions between bands has a local peak of 51 at 0.8 eV. For light polarised along c, the ε₂ of the transitions between bands is already over 1 at 0.3 eV, the lowest energy that is looked at, so no onset is given. A clear window, in which it stays under 1 just above the plasmon, is looked for only where the plasmon lies under 5 eV.", "The absorption of a small sphere of it in water has no strong, clear peak between 0.5 and 5 eV, but rises to 50 μm² per μm³ by 5 eV. The sphere's plasmon needs ε₁ near −3.5 and a small ε₂.", "From 5.60 eV to 6.53 eV, ε₁ is negative for one polarisation and positive for another, and that is the widest of several such stretches. But to count as hyperbolic it has to be larger in size than ε₂ in both, and no such range is 0.05 eV wide. Within that stretch it comes nearest at 5.68 eV, where ε is 1.5 + 9.4i across c and −0.69 + 9.7i along c."]}, "run_times": {"this_property": ["r²SCAN single point with independent-particle optics (12 atoms, 490 k-points, 101 empty bands, k·p interpolation between the k-points, spin-polarised): 15 min on 16 vCPUs (Intel Xeon)."]}}